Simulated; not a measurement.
{"formula": "Au2InGaTe4", "space_group": "I-4", "property": "Bader charges", "method": {"name": "r²SCAN+rVV10, with Bader's analysis of the density", "program": "our DFT code", "known_error": "In our tests on over 100 crystals, our DFT code's and VASP's mean charges of an element differed by 0.01 e in the median, and by about 0.3 e at most, in perchlorates, where our DFT code's match a calculation with all the electrons."}, "notes": ["A Bader charge is not an oxidation state: in a salt it's usually smaller, and in an alloy it also counts how the atoms share the space.", "Our own script averages the atoms' charges, and gives any maximum of the density on a bond between two like atoms of a non-metal or metalloid to those atoms.", "Electrons between the atoms, as in an electride, count as an atom's unless the density has a maximum there.", "The values leave out spin–orbit coupling."], "caution": "The crystal's structure or ground state is in some doubt; see the notes after the results.", "structure": {"cell": {"a": 6.31, "c": 12.518}, "sites": [["Au", "2a", 0, 0, 0], ["Au", "2c", 0, 0.5, 0.25], ["In", "2b", 0, 0, 0.5], ["Ga", "2d", 0, 0.5, 0.75], ["Te", "8g", 0.2377, 0.2486, 0.8697]], "relaxed_in": "r²SCAN+rVV10", "starting_structure": "a calculated one from the Open Quantum Materials Database"}, "values": {"mean_charges_e": {"Au": -0.25, "In": 0.8, "Ga": 0.67, "Te": -0.24}, "mean_basin_volumes_Å3": {"Au": 29.3, "In": 24.8, "Ga": 18.7, "Te": 36.8}}, "ground_state": {"method": "r²SCAN+rVV10", "program": "our DFT code", "energy_above_hull_meV_per_atom": 41, "magnetic_order": "none"}, "notes_on_the_results": {"notes": ["The remaining notes are on the crystal's structure and ground state.", "The ground state's bands, in r²SCAN+rVV10, touch or overlap only slightly, and that functional can close a real gap."]}, "run_times": {"this_property": ["Our DFT code, r²SCAN+rVV10 single point with Bader charges (8 atoms, 432 k-points): 22 s on 16 vCPUs (AMD EPYC)."]}}